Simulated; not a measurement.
{"material": "P4₂/mnm RuO₂(110) on Fm-3m ZrN(100)", "family": "joints between two conductors", "design": {"substrate": "ZrN", "film": "RuO2", "fit": 1}, "method": "One abrupt interface between two stoichiometric slabs in vacuum, at 0 K, with the film strained to the substrate. Indices are on the axes of each space group's standard setting. Each crystal was relaxed beforehand in r²SCAN+rVV10 in VASP. The learned potential PET-MAD ranked its faces and endings, and with D3 chose the arrangement, and but for magnetic metals and some other magnets set the film's thinning and inner displacements and each slab's far face, which DFT holds as they are. r²SCAN+rVV10 in our DFT code (PAW, 480 eV, dipole correction) relaxed up to 6 Å on each side of the interface, and the same atoms of each slab alone, for up to three pairs of endings. The values are those of the pair with the highest work of separation less the cost of its two cuts, which is the potential's less what the bare slabs gain in DFT.", "check_against_measurements": {"summary": "The works were compared with published values for 30 pairs. The 6 pairs of solid elements, whose values rest on estimated surface energies, were 0.27 J/m² off (root mean square), but the 24 of a metal on a carbide, nitride or boride, mostly measured as liquid drops and then raised by 28% (the median by which the solid metals' calculated surface energies exceed their liquids' measured surface tensions), were 1.3 J/m² too high on average, and their differences hardly beat predicting none (1.15 against 1.26 J/m²). The work functions of 41 faces, nearly all of elements, were 0.31 eV off, and 0.11 eV too low on average. Works between other compounds, and the distance, are unchecked. About a fifth of the library was added after this comparison: most of its magnets, ordered alloys and semimetals, every crystal of over 24 atoms, and those with Pr, Nd or a noble gas.", "properties": {"work of separation": {"bar": "missed, with an error in a change of 1.18 J/m², against a bar of 0.45 and 1.44 for predicting no change", "least_change_taken_as_resolved": "1.45 J/m²"}, "contact potential": {"bar": "missed, with an error in a change of 0.41 eV, against a bar of 0.30 and 0.82 for predicting no change", "least_change_taken_as_resolved": "0.45 eV"}}}, "warnings": ["Nothing tests how far the two crystals would react in time, or whether this interface could be grown. Other faces, endings or oxygen contents can give very different values."], "substrate": {"formula": "ZrN", "space_group": "Fm-3m", "lattice_lengths_A": [4.58, 4.58, 4.58], "face": "(100)", "cells_in_the_ending": 1, "outer_planes_before_relaxing": "ZrN, ZrN at 2.3 Å", "on_the_relaxed_bare_face": "each element's outermost atom lies at a depth of 0.0 Å for N and 0.2 Å for Zr", "bare_work_function_eV": 2.14}, "film": {"formula": "RuO2", "space_group": "P4_2/mnm", "lattice_lengths_A": [4.469, 4.469, 3.11], "face": "(110)", "cells_in_the_ending": 1, "outer_planes_before_relaxing": "O, Ru₂O₂ at 1.2 Å, O at 2.5 Å", "on_the_relaxed_bare_face": "each element's outermost atom lies at a depth of 0.0 Å for O and 1.0 Å for Ru", "note": "The lattice lengths are the unstrained crystal's, and the bare levels the strained film's.", "bare_work_function_eV": 5.56}, "fit": "1 cell of RuO₂(110) on 2 of ZrN(100), with [001] along [011], in 21.0 Å² and 48 atoms; the film is strained by +4.1% and +2.5% in the plane and −1.5% along its normal", "values": {"work_of_separation_J_per_m2": 3.91, "shortest_distance_across_A": 2.11, "contact_potential_eV": 3.42}, "standard_errors": {}, "definitions": {"work_of_separation_J_per_m2": "The energy to part the interface into two relaxed slabs, with the film still strained.", "shortest_distance_across_A": "The shortest distance between an atom of the substrate and one of the film.", "contact_potential_eV": "The film's work function less the substrate's, on the bare faces that join."}, "search": ["the learned potential PET-MAD, with D3's dispersion, relaxed 32 placings, and has a work of separation of 3.44 J/m² for this one", "ZrN ends, before relaxing and in one cell of its face, in ZrN, ZrN at 2.3 Å", "RuO₂ ends, before relaxing and in one cell of its face, in O, Ru₂O₂ at 1.2 Å, O at 2.5 Å"], "other_endings": [], "bonding": "shortest distance across 2.11 Å (O–Zr, the film's atom first); contacts within 1.17 times their covalent radii and 0.7 Å of both atoms' shortest: O–Zr 19.1 per nm² at 2.11–2.20 Å, Ru–N 4.8 per nm² at 2.44 Å, Ru–Zr 9.5 per nm² at 2.76 Å", "structure": {"cell_A": [[3.239, 0.0, 0.0], [0.0, 6.477, 0.0], [0.0, 0.0, 38.4]], "symbols": "Zr N Zr N Zr N Zr N Zr N Zr N Zr N Zr N Zr N Zr N Zr N Zr N O Ru Ru O O O O Ru Ru O O O O Ru Ru O O O O Ru Ru O O O", "substrate_atoms": 24, "positions_from_the_learned_potential_A": [[1.62, 1.62, 7.1], [0.0, 3.24, 6.89], [3.24, 6.48, 9.28], [1.62, 1.62, 9.25], [1.62, 1.62, 11.56], [3.24, -0.0, 11.56], [0.0, 0.0, 13.85], [1.62, 1.62, 13.85], [1.65, 1.62, 16.19], [3.24, 0.03, 16.22], [3.24, 6.42, 18.73], [1.72, 1.62, 18.5], [1.62, 4.86, 7.1], [0.0, 0.0, 6.89], [3.24, 3.24, 9.28], [1.62, 4.86, 9.25], [1.62, 4.86, 11.56], [3.24, 3.24, 11.56], [-0.0, 3.24, 13.85], [1.62, 4.86, 13.85], [1.61, 4.86, 16.11], [3.24, 3.21, 16.22], [0.01, 3.28, 18.73], [1.47, 4.86, 18.15], [2.61, 1.62, 31.51], [2.61, 4.86, 30.31], [0.99, 1.62, 30.47], [0.99, 6.07, 30.45], [0.99, 3.64, 30.45], [2.61, 1.62, 29.2], [2.61, 4.85, 28.45], [2.61, 1.62, 27.28], [0.99, 4.85, 27.27], [0.99, 2.85, 27.27], [0.99, 0.37, 27.27], [2.61, 4.85, 26.08], [2.61, 1.61, 25.35], [2.63, 4.85, 24.21], [0.99, 1.61, 24.09], [1.0, 6.11, 24.17], [1.0, 3.6, 24.17], [2.59, 1.61, 22.82], [2.65, 4.85, 22.35], [2.4, 1.61, 20.81], [1.02, 4.85, 21.25], [0.83, 2.89, 20.77], [0.83, 0.34, 20.76], [2.71, 4.85, 20.05]], "relaxed_positions_A": [[1.62, 1.62, 7.1], [0.0, 3.24, 6.89], [3.24, 6.48, 9.28], [1.62, 1.62, 9.25], [1.62, 1.62, 11.56], [3.24, 0.0, 11.56], [0.0, 0.0, 13.85], [1.62, 1.62, 13.85], [1.64, 1.62, 16.18], [3.23, 0.02, 16.21], [3.25, 6.43, 18.75], [1.7, 1.62, 18.45], [1.62, 4.86, 7.1], [0.0, 0.0, 6.89], [3.24, 3.24, 9.28], [1.62, 4.86, 9.25], [1.62, 4.86, 11.56], [3.24, 3.24, 11.56], [0.0, 3.24, 13.85], [1.62, 4.86, 13.85], [1.61, 4.86, 16.13], [3.23, 3.21, 16.21], [0.01, 3.28, 18.75], [1.47, 4.86, 18.17], [2.63, 1.62, 31.51], [2.63, 4.86, 30.31], [1.01, 1.62, 30.48], [1.01, 6.07, 30.45], [1.01, 3.64, 30.45], [2.64, 1.62, 29.21], [2.64, 4.85, 28.45], [2.64, 1.62, 27.29], [1.02, 4.85, 27.27], [1.02, 2.86, 27.28], [1.02, 0.38, 27.28], [2.64, 4.85, 26.09], [2.64, 1.62, 25.35], [2.66, 4.85, 24.23], [1.02, 1.62, 24.07], [1.03, 6.12, 24.18], [1.03, 3.59, 24.18], [2.62, 1.62, 22.82], [2.66, 4.86, 22.36], [2.4, 1.62, 20.79], [1.05, 4.86, 21.28], [0.84, 2.91, 20.75], [0.84, 0.32, 20.75], [2.75, 4.86, 20.06]], "largest_force_eV_per_A": 0.045}, "run_times": ["structure search with the learned potential PET-MAD and D3 (48 atoms): 105 s on 16 vCPUs (Intel Xeon).", "r²SCAN+rVV10 relaxation of a slab in our DFT code, 3 runs (24 to 48 atoms): 28 to 94 s each on 16 vCPUs (AMD EPYC).", "r²SCAN+rVV10 single point of a slab in our DFT code, 3 runs (24 to 48 atoms): 14 to 74 s each on 16 vCPUs (AMD EPYC)."]}